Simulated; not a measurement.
{"film": "W", "face": "W(110)", "precursor": "WOF4", "co_reactants": ["CH3OH"], "about": "A calculated cycle of thermal atomic layer deposition (ALD), in growth on one face of the film itself, so it says nothing of nucleation on another material. Its values are calculated, and use a measurement only where they say so. The precursor and the process may never have been tried, and volatility wasn't calculated. * marks an adsorbed species, (g) a gas and (s) a solid. Formulas show which atoms are joined, and no multiple bonds.", "caveat": "In rev-vdW-DF2's tests of this slab with Cl, CO and an adatom, a finer k-mesh than the energies' moved an energy of adsorption by up to 0.04 eV (2.1%), a wider cell (where the site was the same) by 0.010 eV (0.5%), and more held layers by 0.02 eV (0.8%), where the percentages are of those energies' mean size.", "series": ["Thermal ALD on W(110) with CH3OH, in which the metal's precursor changes", "Thermal ALD on W(110) from WOF4, in which the co-reactant changes", "Thermal ALD from WOF4 and CH3OH, in which the film or its face changes"], "conditions": "WOF4 at 10 Pa for 2 s, then CH3OH at 100 Pa for 10 s, each followed by 5 s in vacuum.", "method": {"slab": "The slab was cut from the crystal at rev-vdW-DF2's lattice (a = 3.172 Å), and is 6.7 Å thick, with its lowest 50% of atoms held.", "dft": "Plane-wave PAW DFT in our DFT code. Each adsorbed fragment and each step was calculated alone on a slab about 11 to 14 Å wide. Learned potentials proposed poses and paths, and rev-vdW-DF2 gave the structures and the adsorbates' harmonic vibrations. r²SCAN+rVV10, optB88-vdW and RPBE are single points on those. optB88-vdW is close kin to rev-vdW-DF2, so their agreement shows little. RPBE has no dispersion, and can leave a molecule unbound on those structures, which acts as a false barrier to its landing, so its kinetics means little for bulky precursors.", "network": "The steps were listed by rule: the loss of each ligand, the scissions of small fragments, chosen transfers of H and of ligands, and the ways to volatile products. A step outside that list may be faster. A metal complex or silane that any of our cycles doses is taken only in the pose in which it lands, even where a step makes it on the face. Some have a form that is lower by 0.2 to about 2 eV, so such a step can be far too slow. No step here joins C* to C2*, which can matter. ", "rates": "Harmonic transition-state theory, on the adsorbates' own modes less a saddle's lowest, with those under 50 cm⁻¹ raised to that, and ideal gases with their full entropy. There's no tunnelling, and equivalent paths count once. Diffusion and a molecule's landing in its adsorbed state are assumed to have no barrier. An atom joins or leaves a solid, with no barrier, as a bare adatom. On a flat face a lone one usually lies well above the solid, so the last ligand may leave more easily at a real step or island. A metal atom can also do so with one of the face's O, as at a kink, and in a further run with one halogen. Either can give etching, which may or may not be real. Where DFT's layers of a compound film's own elements, or of Al or Zn, gather into islands, atoms also pass straight between those and the solids, which can speed etching as well as growth, though a step's values are a lone adatom's. Other atoms first have to leave theirs.", "simulation": "Our own mean-field rate equations, with 15 sites a nm² and nothing fitted to measurements, ran from the clean face for up to 100 cycles. Residues can go on building up for thousands, so even a growth that isn't marked as still changing may later fall, or stop. By-products never return, one with a metal, Si or B but no C or H leaves no faster than its vapour pressure in that functional allows (where it isn't also a reactant, and the calculated solids and 100 Pa of O2 can make it up; RPBE's is often many powers of ten above the others', and can give false etching), and the face keeps its structure. In a cycle, residues stay on top and block the face, and a solid that their chemical potentials favour is only noted. The precursor was also run by itself, on the steps that all its cycles on this face share, and once more with its metal's carbides, nitrides, oxides and phosphides free to grow and one atomic layer of the film within reach. Any carbon of its own can also become graphite, with no barrier, in a third such run, and in no other. In those three its own O, and its N except on a nitride, are crowded as its other fragments are. No other solid has a surface of its own, so the model can miss the growth of an oxide that ends a real window. The cycles ended sooner only where they repeated exactly, or were very slow to integrate. Any others are marked as still changing if their deposit varied by over 5% plus 0.005 atoms a nm² in the last 30, unless they swing. A swing's mean can depend on the time steps. Bare foreign adatoms that are under 1e-20 a site name no solid, unless the face also holds islands of them, or bare carbon chains.", "crowding": "A fragment's binding weakens as in DFT's layers of it, or of one with the same two or more atoms other than H, and steeply beyond the densest, which a small cell can make too sharp for a large ligand. Any other, and NH3, is raised by the layer's spreading pressure times its van der Waals footprint, and if it's volatile by at most its binding. Any attraction in DFT's layers is left out, unless single atoms gather into islands. A gas with a calculated vapour pressure counts as volatile above 1e-4 Pa, a sharp switch that can itself start or stop the growth. Only this cycle's own layers lend their curves, so another cycle on this face may crowd the same fragment differently. A molecule that may lie on top of the layer takes almost no room, so one that evaporates slowly can pile up past a layer. A metal complex's saddle is raised as its reactants are, and any other by the mean of its two sides. There are no hydrogen bonds between unlike species, so NH3 and H2O are hindered too much. In 5678 of our rev-vdW-DF2 calculations of a fragment or a saddle in a layer of another, made after this rule was chosen, the mean rise was 0.52 eV, and 0.80 eV by this rule, whose mean error was 0.50 eV (77% of the rises' mean size). 40% of those layers were of O, CO, Cl or F, and 75% on pure metals. A full layer can jam, since a step's products need their whole size in it, which can give a false lack of growth. Growth can be very sensitive to those sizes: making one residue 7% smaller cut one cycle's a hundredfold, and giving fragments that differ only in H their own sizes, in place of one, moved some onsets by over 200 K, in several functionals alike. The model also assumes that H crowds only H, that bare metal atoms crowd only each other, that a co-reactant's own O, N, halogen, Si, B, Al or Zn species crowd only each other (but for O beside a halide or oxide precursor), and that all the rest crowd each other. In DFT's layers those groups do crowd each other. The assumption stands in for a real layer's defects and for reactions on top of it, so the groups' amounts can add up to more than a real face holds. One further run has a single group."}, "checks_against_measurements": ["This model missed our pass mark against published processes (70% of each outcome right, and temperatures within 50 K, better than guessing their median and 75% in order). So did an earlier version, whose cases guided its changes. It ran at its own doses, on flat faces, and is fitted to no case, but wasn't built blind to any. Growth counted, self-limited or not, at any temperature that the paper tried, unless one foreign solid stayed favoured. The figures are rev-vdW-DF2's. Its new cases are too few for a pass. Of 6 processes that grew the metal, it grew it in 3, but all of those are just old cases with one more dose. In 6 that grew an oxide or a nitride, it grew no metal, but nothing else either. For 7 precursors, its temperatures of decomposition were a mean 219 K from the published ones (42% of the absolute temperature; +162 K with its sign), or 120 K (23%; +40 K) if their carbon can become graphite, against 85 K for guessing their median. Many of the published ones are only upper bounds, and one is disputed. On the old cases, which are no test of the changes, it grew the metal in 19 of the 24 that did (RPBE in 4, and rev-vdW-DF2 in 2 if every adsorbate crowds every other), and wrongly in 3 of the 11 that didn't. It was off by 78 K (16%; +58 K) in 18 lowest reported temperatures of growth, against 47 K for guessing, and by 267 K (50%; +255 K) in 8 of decomposition, or 126 K (24%; +37 K) with graphite, against 86 K. Temperatures outside 50 to 650 °C count as those ends, and without graphite 9 of the 15 precursors didn't decompose below 650 °C. Most of the processes that grew the metal burn the ligands of Ru, Rh or Ir, and none confirms the model's growth from a chloride, or of a silicide or an aluminide.", "The model also missed our pass mark on published processes for Co, Cu, Ni, Pt, W and four nitrides, with no silicide or aluminide among them. They were listed beforehand, but the model was then changed after runs on closely related cycles, and a few weren't calculated. In rev-vdW-DF2 it grew the metal in 13 of 15 that did (7 if every adsorbate crowds every other, and 4 in RPBE), though two of those were only a Cu precursor's own decomposition. The count stayed at 13 until more of nitrogen's steps were added, which made it 14, but that came after these results had been seen, so the gain is no test. It grew the metal in just 2 of 12 more that had been set aside as poorer tests. It grew a conducting nitride in 2 of 10 that did, and only from 450 °C. Of 28 that gave an oxide, another nitride or nothing, it wrongly grew the conductor in 11 (4 with that crowding), and nothing in 14. With O₂ or O₃ as the only co-reactant, all 12 processes of Co, Cu, Ni and W really gave oxides, but it gave the metal in 7. It was off by a mean 122 K (23% of the absolute temperature; +89 K with its sign) in 11 lowest reported temperatures of growth, most of all on the nitrides, against 79 K for guessing their median. In 11 temperatures of decomposition, many only bounds and none on Cu or Ni, it was off by 264 K (51%; +264 K), or 135 K (26%; +84 K) with graphite, against 66 K. Those figures count as 650 °C the 2 that didn't grow below that, and the 7 that didn't decompose (1 with graphite).", "Against the tabulated enthalpies of 26 whole reactions of 12 precursors (halides, carbonyls and RuO₄), for each molecule of precursor, the mean absolute error was 1.57 eV (47% of the mean size) in rev-vdW-DF2, 1.59 (47%) in r²SCAN+rVV10, 1.94 (57%) in optB88-vdW and 1.76 (52%) in RPBE. Every one was too far uphill in every method, so the methods' spread doesn't show this error. VASP repeated three of them in all but RPBE, and was a further 0.05 to 0.36 eV uphill (2% to 13% of the error). In rev-vdW-DF2, 93 differences between them of over 0.3 eV (5.1 on average) were 15% off, and 95% had the right sign. So rev-vdW-DF2 missed our pass mark (0.5 eV and 15%). For 3 that burn two precursors' ligands, the mean absolute error was 5.53 eV (8.9% of the mean size) in rev-vdW-DF2, 4.46 (7.1%) in r²SCAN+rVV10, 5.67 (9.1%) in optB88-vdW and 4.88 (7.8%) in RPBE. So rev-vdW-DF2 missed our pass mark (the same).", "Against 15 barriers of small molecules on Ru, Rh, Ir and NiAl, derived from measurements (three are those of functionals that match molecular beams, one of them RPBE), the mean absolute error was 0.41 eV (46% of the mean size) in rev-vdW-DF2, 0.50 (55%) in r²SCAN+rVV10, 0.35 (39%) in optB88-vdW and 0.16 (18%) in RPBE. On average rev-vdW-DF2 put the 7 from the gas 0.56 eV (77%) too low, the 5 splittings on the surface 0.29 eV (31%) too low and the 3 recombinations 0.28 eV (22%) too high. In rev-vdW-DF2, 29 differences between them of over 0.2 eV (0.87 on average) were 58% off, and 86% had the right sign. So rev-vdW-DF2 missed our pass mark (0.2 eV and 25%, with differences under 50% off and 85% right in sign). RPBE met it. Trends between faces are barely tested. No measured case had a halogen, a precursor or a large ligand, or was on Mo or a silicide.", "Against 9 binding energies of H, O and small molecules on Ru, Rh and Ir, derived from measurements, the mean absolute error was 0.33 eV (29% of the mean size) in rev-vdW-DF2, 0.49 (43%) in r²SCAN+rVV10, 0.33 (29%) in optB88-vdW and 0.29 (25%) in RPBE. In rev-vdW-DF2, all of them were too strong. RPBE's error is mostly that of NH₃ and two alkanes, which it binds too weakly or not at all. In rev-vdW-DF2, 7 differences between them of over 0.2 eV (0.61 on average) were 25% off, and 100% had the right sign. So rev-vdW-DF2 missed our pass mark (0.2 eV and 25%, with differences under 50% off and 85% right in sign). Trends between faces are barely tested. No measured case had a halogen, a precursor or a large ligand, or was on Mo or a compound."], "this_network": {"fragments": 64, "steps": {"with a saddle": 116, "with no saddle on their lowest proposed path": 1, "with an estimated top": 3, "dropped, since a fragment of theirs falls apart by itself": 1}, "layers": 11}, "how_steps_are_given": "Each functional's list is the reaction energy and the barrier (electronic, in eV), and log10 of the rate constant per second at 200, 300 and 400 °C. All are for the bare face, and count from reactants that lie apart, so crowding changes them. A rate is the constant times each reactant's coverage, and a landing's is for one site at its dose's pressure. The bonds and the prefactor are rev-vdW-DF2's, and the prefactor goes with the electronic barrier at 300 °C. The lists of fastest steps rank only scissions, chosen transfers and desorption, and not additions or most other reverse steps, which may be faster.", "cycle": {"simulation": "rev-vdW-DF2's at 400 °C", "outcome": "no growth of W, with solid C favoured", "route": "A closed route for one unit of film, which doesn't run at any useful rate. It's pieced together from the commonest steps in any of that simulation's cycles, with a preference for taking up a co-reactant and for ordinary by-products.", "net": {"reaction": "WOF4(g) + CH3OH(g) → W(s) + CO2(g) + 4 HF(g)", "electronic energy, and free energy at 200, 300 and 400 °C with each gas at 1 bar, in eV": {"rev-vdW-DF2": [2.89, 0.92, 0.54, 0.16], "r²SCAN+rVV10": [3.13, 1.17, 0.78, 0.4], "optB88-vdW": [3.23, 1.27, 0.89, 0.5], "RPBE": [2.81, 0.84, 0.46, 0.08]}, "agreement": "The functionals agree on the sign at 300 °C, where they differ by up to 0.43 eV, or 64% of its mean size.", "by_other_methods": {"about": "Enthalpy at 298 K, partly from measurement. The gases and the solid's free atoms are in each method, in Gaussians, with rev-vdW-DF2's vibrations. The atoms condense by their elements' measured enthalpies of sublimation (CRC Handbook, 2000), and a compound forms from its elements in rev-vdW-DF2. It has no spin–orbit coupling, whose lowering of a heavy atom would put deposition further downhill. No rate or simulation uses it. Against the tabulated enthalpies of 12 reductions of gaseous halides and oxides by H₂, the mean absolute error was 0.46 eV (20% of the mean size) in ωB97M-V, 0.55 (23%) in ωB97M(2) and 0.35 (15%) in CCSD(T). So ωB97M-V missed our pass mark (0.5 eV and 15%). On the 26 reactions by which the slabs' methods were checked, the mean absolute error was 0.72 eV (21% of the mean size) in ωB97M-V, 0.85 (25%) in ωB97M(2) and 0.32 (9.4%) in CCSD(T). On the 3 that burn ligands, the mean absolute error was 1.68 eV (2.7% of the mean size) in ωB97M-V, 1.68 (2.7%) in ωB97M(2) and 0.32 (2.1%) in CCSD(T) (on the 1 that gave a value). No scored case had Rh or Ir.", "enthalpy_at_25_°C_eV": {"CCSD(T)": 2.04, "ωB97M-V": 1.83, "ωB97M(2)": 2.4}}}, "doses": [{"dose": "WOF4", "sum": "WOF4(g) → W(s) + 4 F* + O*", "steps": [{"step": "WOF4(g) → WOF4*", "rev-vdW-DF2": [-2.87, 0.0, 3.7, 3.6, 3.6], "r²SCAN+rVV10": [-3.4, 0.0, 3.7, 3.6, 3.6], "optB88-vdW": [-2.9, 0.0, 3.7, 3.6, 3.6], "RPBE": [-1.44, 0.0, 3.7, 3.6, 3.6]}, {"step": "WOF4* → WOF3* + F*", "rev-vdW-DF2": [-0.76, 0.15, 11.4, 11.7, 11.9], "r²SCAN+rVV10": [-0.8, 0.19, 11.0, 11.4, 11.6], "optB88-vdW": [-0.76, 0.14, 11.5, 11.7, 11.9], "RPBE": [-0.79, 0.07, 12.3, 12.4, 12.5], "bonds_at_the_saddle": "W–F 2.90 Å", "log10_prefactor": 13.0}, {"step": "WOF3* → WOF2* + F*", "rev-vdW-DF2": [0.15, 0.78, 4.7, 6.2, 7.2], "r²SCAN+rVV10": [0.18, 0.82, 4.3, 5.8, 6.9], "optB88-vdW": [0.15, 0.77, 4.8, 6.2, 7.2], "RPBE": [0.14, 0.76, 5.0, 6.4, 7.4], "bonds_at_the_saddle": "W–F 2.53 Å", "log10_prefactor": 13.0}, {"step": "WOF2* → WF2* + O*", "rev-vdW-DF2": [-0.64, 0.33, 9.1, 9.7, 10.2], "r²SCAN+rVV10": [-0.76, 0.27, 9.8, 10.3, 10.6], "optB88-vdW": [-0.6, 0.35, 8.9, 9.5, 10.0], "RPBE": [-0.41, 0.48, 7.5, 8.4, 9.0], "bonds_at_the_saddle": "W–O 2.62 Å", "log10_prefactor": 12.6}, {"step": "WF2* → WF* + F*", "rev-vdW-DF2": [0.23, 0.71, 5.9, 7.2, 8.1], "r²SCAN+rVV10": [0.23, 0.79, 5.0, 6.5, 7.5], "optB88-vdW": [0.23, 0.71, 5.9, 7.2, 8.2], "RPBE": [0.08, 0.51, 8.1, 9.0, 9.7], "bonds_at_the_saddle": "W–F 2.59 Å", "log10_prefactor": 13.5}, {"step": "WF* → W* + F*", "rev-vdW-DF2": [0.62, 0.96, 2.4, 4.1, 5.4], "r²SCAN+rVV10": [0.65, 1.06, 1.3, 3.2, 4.6], "optB88-vdW": [0.61, 0.93, 2.6, 4.4, 5.6], "RPBE": [0.86, 1.13, 0.5, 2.6, 4.1], "bonds_at_the_saddle": "W–F 3.23 Å", "log10_prefactor": 12.5}, {"step": "W* → W(s)", "reaction_energy_eV": {"rev-vdW-DF2": -1.3, "r²SCAN+rVV10": -1.36, "optB88-vdW": -1.22, "RPBE": -1.2}}]}, {"dose": "CH3OH", "sum": "CH3OH(g) + 4 F* + O* → CO2(g) + 4 HF(g)", "steps": [{"step": "CH3OH(g) → CH3OH*", "rev-vdW-DF2": [-0.9, 0.0, 5.2, 5.1, 5.1], "r²SCAN+rVV10": [-1.05, 0.0, 5.2, 5.1, 5.1], "optB88-vdW": [-0.92, 0.0, 5.2, 5.1, 5.1], "RPBE": [-0.32, 0.0, 4.8, 4.4, 4.2]}, {"step": "CH3OH* → CH3O* + H*", "rev-vdW-DF2": [-1.48, 0.32, 10.9, 11.2, 11.4], "r²SCAN+rVV10": [-1.67, 0.31, 10.9, 11.2, 11.4], "optB88-vdW": [-1.46, 0.37, 10.3, 10.7, 11.0], "RPBE": [-1.22, 0.47, 9.3, 9.9, 10.3], "bonds_at_the_saddle": "O–H 1.19 Å", "log10_prefactor": 14.0}, {"step": "CH3O* → HCHO* + H*", "rev-vdW-DF2": [-0.39, 0.85, 5.1, 6.4, 7.3], "r²SCAN+rVV10": [-0.58, 0.86, 5.0, 6.3, 7.3], "optB88-vdW": [-0.25, 0.93, 4.2, 5.7, 6.7], "RPBE": [-0.3, 0.9, 4.5, 5.9, 6.9], "bonds_at_the_saddle": "C–H 1.50 Å", "log10_prefactor": 13.9}, {"step": "HCHO* → HCO* + H*", "rev-vdW-DF2": [-0.59, 0.33, 10.6, 11.0, 11.4], "r²SCAN+rVV10": [-0.68, 0.34, 10.5, 11.0, 11.4], "optB88-vdW": [-0.57, 0.37, 10.2, 10.7, 11.1], "RPBE": [-0.58, 0.35, 10.4, 10.9, 11.3], "bonds_at_the_saddle": "C–H 1.61 Å", "log10_prefactor": 14.0}, {"step": "HCO* → CO* + H*", "rev-vdW-DF2": [-0.02, 0.92, 5.1, 6.6, 7.7], "r²SCAN+rVV10": [-0.12, 0.94, 4.9, 6.5, 7.6], "optB88-vdW": [0.01, 0.96, 4.6, 6.2, 7.4], "RPBE": [-0.18, 0.79, 6.4, 7.7, 8.7], "bonds_at_the_saddle": "C–H 1.45 Å", "log10_prefactor": 14.7}, {"step": "CO* + O* → CO2*", "rev-vdW-DF2": [1.52, 1.69, -5.3, -2.2, 0.0], "r²SCAN+rVV10": [1.7, 1.89, -7.4, -3.9, -1.4], "optB88-vdW": [1.53, 1.68, -5.2, -2.1, 0.1], "RPBE": [1.56, 1.71, -5.5, -2.4, -0.1], "bonds_at_the_saddle": "C–O 1.69 Å", "log10_prefactor": 12.7}, {"step": "CO2* → CO2(g)", "rev-vdW-DF2": [1.63, 1.63, -0.7, 2.3, 4.4], "r²SCAN+rVV10": [1.89, 1.89, -3.5, 0.0, 2.4], "optB88-vdW": [1.58, 1.58, -0.2, 2.7, 4.7], "RPBE": [0.7, 0.7, 9.2, 10.4, 11.3], "log10_prefactor": 16.6}, {"step": "F* + H* → HF*", "times": "4", "rev-vdW-DF2": [1.61, 1.69, -4.2, -1.1, 1.1], "r²SCAN+rVV10": [1.81, 1.89, -6.3, -2.8, -0.4], "optB88-vdW": [1.64, 1.74, -4.6, -1.5, 0.8], "RPBE": [1.44, 1.58, -3.0, -0.1, 2.0], "bonds_at_the_saddle": "F–H 1.15 Å", "log10_prefactor": 13.8}, {"step": "HF* → HF(g)", "times": "4", "rev-vdW-DF2": [0.31, 0.31, 11.0, 11.5, 11.8], "r²SCAN+rVV10": [0.41, 0.41, 9.9, 10.6, 11.1], "optB88-vdW": [0.31, 0.31, 11.0, 11.5, 11.8], "RPBE": [0.04, 0.04, 13.0, 13.1, 13.1], "log10_prefactor": 14.2}]}]}, "competing_reactions": {"fastest_steps_of_each_reactant_and_ligand": {"WOF4*": [{"step": "WOF4* → WOF3* + F*", "values": "as above"}, {"step": "WOF4* → WF4* + O*", "rev-vdW-DF2": [-0.96, 0.14, 11.0, 11.2, 11.4], "r²SCAN+rVV10": [-1.1, 0.08, 11.6, 11.7, 11.8], "optB88-vdW": [-0.94, 0.15, 10.8, 11.1, 11.3], "RPBE": [-0.91, 0.2, 10.4, 10.7, 11.0], "bonds_at_the_saddle": "W–O 2.47 Å", "log10_prefactor": 12.5}, {"step": "WOF4* + H* → WOF3* + HF*", "note": "Its top is the highest of several saddles.", "rev-vdW-DF2": [0.85, -7.9, -4.2, -1.6], "r²SCAN+rVV10": [1.02, 2.15, -9.0, -5.0, -2.3], "optB88-vdW": [0.88, 2.11, -8.6, -4.7, -2.0], "RPBE": [0.65, 2.21, -9.6, -5.6, -2.8], "bonds_at_the_saddle": "W–F 2.18 Å, F–H 1.16 Å", "log10_prefactor": 13.8}, {"step": "WOF4* → WOF4(g)", "rev-vdW-DF2": [2.87, 2.87, -12.5, -7.3, -3.7], "r²SCAN+rVV10": [3.4, 3.4, -18.1, -12.0, -7.7], "optB88-vdW": [2.9, 2.9, -12.8, -7.6, -3.9], "RPBE": [1.44, 1.44, 2.7, 5.2, 7.0], "log10_prefactor": 17.9}], "CH3OH*": [{"step": "CH3OH* → CH3O* + H*", "values": "as above"}, {"step": "CH3OH* + O* → CH3O* + OH*", "rev-vdW-DF2": [-0.19, 0.31, 10.1, 10.5, 10.7], "r²SCAN+rVV10": [-0.26, 0.29, 10.3, 10.6, 10.8], "optB88-vdW": [-0.19, 0.33, 9.9, 10.3, 10.5], "RPBE": [0.08, 0.52, 7.9, 8.6, 9.1], "bonds_at_the_saddle": "O–H 1.22 Å, H–O 1.19 Å", "log10_prefactor": 13.2}, {"step": "CH3OH* + F* → CH3O* + HF*", "rev-vdW-DF2": [0.14, 0.43, 8.9, 9.7, 10.2], "r²SCAN+rVV10": [0.14, 0.47, 8.5, 9.3, 9.9], "optB88-vdW": [0.18, 0.46, 8.7, 9.4, 10.0], "RPBE": [0.23, 0.51, 8.1, 9.0, 9.6], "bonds_at_the_saddle": "O–H 2.31 Å, H–F 0.95 Å", "log10_prefactor": 13.5}, {"step": "CH3OH* → CH3OH(g)", "rev-vdW-DF2": [0.9, 0.9, 7.2, 8.7, 9.7], "r²SCAN+rVV10": [1.05, 1.05, 5.6, 7.4, 8.6], "optB88-vdW": [0.92, 0.92, 7.0, 8.5, 9.6], "RPBE": [0.32, 0.32, 13.0, 13.1, 13.1], "log10_prefactor": 16.6}]}, "the_precursor_alone": {"about": "One dose and purge of the precursor on the clean face at 400 °C, in rev-vdW-DF2's simulation.", "gases_given_off_less_taken_up_per_nm2": {"WOF4(g)": -49, "WF6(g)": 26, "WO2F2(g)": 18, "WF5(g)": 0.071}, "left_on_each_nm2": {"O*": 13, "F*": 0.09}, "doubt": "For its gases to leave at 400 °C, the model's crowding has to weaken their binding: WO2F2's by at least 1.2 eV. On a real face they may stay, or react in another way.", "one_of_its_routes": "WOF4(g) → 1/2 WF6(g) + 1/2 WO2F2(g)", "steps": [{"step": "WOF4(g) → WOF4*", "values": "as above"}, {"step": "WOF4* → WF4* + O*", "times": "1/2", "values": "as above"}, {"step": "WOF4* → WOF3* + F*", "times": "1/2", "values": "as above"}, {"step": "WOF3* → WOF2* + F*", "times": "1/2", "values": "as above"}, {"step": "WF4* + F* → WF5*", "times": "1/2", "rev-vdW-DF2": [0.54, 0.82, 2.9, 4.5, 5.5], "r²SCAN+rVV10": [0.55, 0.82, 2.9, 4.5, 5.5], "optB88-vdW": [0.55, 0.83, 2.9, 4.4, 5.5], "RPBE": [0.55, 0.9, 2.1, 3.8, 5.0], "bonds_at_the_saddle": "W–F 2.09 Å", "log10_prefactor": 11.7}, {"step": "WF5* + F* → WF6*", "times": "1/2", "rev-vdW-DF2": [1.99, 1.99, -7.1, -3.3, -0.6], "r²SCAN+rVV10": [2.14, 2.14, -8.7, -4.6, -1.7], "optB88-vdW": [1.86, 1.86, -5.7, -2.1, 0.4], "RPBE": [1.49, 1.49, -2.4, 0.1, 1.9], "bonds_at_the_saddle": "W–F 2.18 Å", "log10_prefactor": 14.2}, {"step": "WF6* → WF6(g)", "times": "1/2", "rev-vdW-DF2": [1.14, 1.14, 3.7, 5.6, 7.0], "r²SCAN+rVV10": [1.62, 1.62, -1.5, 1.4, 3.4], "optB88-vdW": [1.32, 1.32, 1.8, 4.1, 5.7], "RPBE": [0.17, 0.17, 13.0, 13.1, 13.1], "log10_prefactor": 15.7}, {"step": "WOF2* + O* → WO2F2*", "times": "1/2", "rev-vdW-DF2": [0.53, 0.8, 4.1, 5.6, 6.6], "r²SCAN+rVV10": [0.55, 0.81, 4.0, 5.5, 6.5], "optB88-vdW": [0.56, 0.8, 4.1, 5.6, 6.6], "RPBE": [0.66, 0.78, 4.3, 5.8, 6.8], "bonds_at_the_saddle": "W–O 2.71 Å", "log10_prefactor": 12.6}, {"step": "WO2F2* → WO2F2(g)", "times": "1/2", "rev-vdW-DF2": [3.74, 3.74, -21.5, -14.7, -9.9], "r²SCAN+rVV10": [4.34, 4.34, -27.9, -20.0, -14.4], "optB88-vdW": [3.7, 3.7, -21.0, -14.3, -9.6], "RPBE": [2.24, 2.24, -5.5, -1.5, 1.3], "log10_prefactor": 18.2}]}, "by_thermodynamics": {"about": "Each reactant's most favourable overall reaction by itself or with the film, whatever its rate, among the calculated solids and this network's gases, by rev-vdW-DF2's free energy at 300 °C.", "WOF4": "none", "CH3OH": {"reaction": "1.362 W(s) + CH3OH(g) → 0.02128 W17O47(s) + WC(s) + 2 H2(g)", "electronic energy, and free energy at 200, 300 and 400 °C with each gas at 1 bar, in eV": {"rev-vdW-DF2": [-1.29, -1.99, -2.04, -2.11], "r²SCAN+rVV10": [-1.2, -1.9, -1.96, -2.02], "optB88-vdW": [-1.41, -2.11, -2.16, -2.23], "RPBE": [-0.6, -1.29, -1.35, -1.41]}, "agreement": "The functionals agree on the sign at 300 °C, where they differ by up to 0.81 eV, or 43% of its mean size."}}, "decomposition_in_the_gas": {"method": "Single points in Gaussian bases in our DFT code, on PBE0-D3(BJ) structures, for the single steps that a search with the learned potential OrbMol-v2 found likeliest. Saddles have transition-state theory's rates, and bonds that break without one a ceiling, from rejoining at every collision. The rates are for 10 Pa of the vapour in 100 Pa of N2, and are forward ones alone, so less is lost where the products rejoin. Surfaces, chains and routes of several steps aren't counted, and can be far faster. Against 5 measured rates of silanes' and aluminium alkyls' eliminations at high pressure, the rates were off by a mean factor of 18.1 in ωB97M-V, 19.8 in PBE0-D3(BJ) and 86.0 in r²SCAN-D4. As free-energy barriers, in ωB97M-V, 8 differences between them of over 0.2 eV (0.68 on average) were 29% off, and 100% had the right sign. So ωB97M-V missed our pass mark (tenfold, with differences under 50% off and 85% right in sign). No transition metal's rate was checked, nor the slowing at low pressure. These rates aren't in the simulation.", "WOF4": {"fastest_at_400_°C": "WOF4 → WOF3 + F", "log10 of a ceiling on the calculated channels' forward rate per second at 200, 300 and 400 °C": {"ωB97M-V": [-39.7, -29.6, -22.5], "PBE0-D3(BJ)": [-39.5, -29.4, -22.4], "r²SCAN-D4": [-42.5, -31.9, -24.5], "ωB97M(2)": [-40.7, -30.4, -23.2], "CCSD(T)": [-40.8, -30.5, -23.3]}}, "CH3OH": {"fastest_at_400_°C": "CH3OH → CH3 + OH", "log10 of a ceiling on the calculated channels' forward rate per second at 200, 300 and 400 °C": {"ωB97M-V": [-27.2, -20.1, -15.0], "PBE0-D3(BJ)": [-26.3, -19.3, -14.4], "r²SCAN-D4": [-24.5, -17.9, -13.2], "ωB97M(2)": [-27.5, -20.3, -15.2], "CCSD(T)": [-26.8, -19.7, -14.8]}}}}, "simulated_growth": {"about": "Simulated every 25 °C. Growth is the metal's atoms a nm² in the last cycle, and counts from 0.15. It's unlimited, as in chemical vapour deposition, if it's over 30 or if a dose of the precursor by itself still deposits over a quarter as much after 200 to 1,900 s of it, on the shared steps, which lack any traps or routes that this cycle's add. That deposit may then still be changing, by tenfold or more. What one reactant deposits otherwise is named at about that share, and etching is a net loss of the metal. Such rates assume an endless supply of gas. Self-limited growth needn't be saturated, since the cycle may clear the residues that stop a reactant by itself. A window is where growth is self-limited, the metal's share of the deposit is within 9 at.% of the film's, the precursor doesn't go on depositing with its residues, and no foreign solid is named. One is named only if it's favoured at the end of every dose (in unlimited growth, of the precursor's), among the elements and the incomplete set of compounds, nearly all binary, that were calculated. The face also has to hold over one atom a nm² of each of its foreign elements, even if only in whole ligands, so a solid may be favoured within a window too. Of several, the one that gains most for each of its atoms is named, though another may be more stable. Where the cycles swing, and no solid passes that test in all of them, one that passes it in over half of them is named. All four functionals put every checked deposition from a halide, a carbonyl or RuO4 too far uphill, by about half of its enthalpy's mean size, so a lack of growth, or etching, may be false even where they agree.", "doubt": "WO2F2 leaves as fast as its vapour pressure in the model allows at 200 to 250 °C in r²SCAN+rVV10; 175 to 200 °C in optB88-vdW. That rate is an upper bound, and the pressure can be several powers of ten off, so any etching, onset or end of growth there is unsure. Near or below the simulated amounts of O*, DFT's layers rebuild the face or react, so their saturation is unsure, and a real face may go on reacting.", "rev-vdW-DF2": {"outcomes": {"50 to 300 °C": "no growth of W, with solid C favoured", "325 to 375 °C": "no growth of W", "400 °C": "no growth of W, with solid C favoured", "425 to 500 °C": "no growth of W, with solid WC favoured", "525 to 625 °C": "no growth of W", "650 °C": "etching"}, "°C": [100, 150, 200, 250, 300, 350, 400], "W in a cycle": [0, 0, 0, 0, 0, 0, 0], "W from the precursor alone": [0, 0.013, 0.026, 0, 0, 0, 0], "at_400_°C_where_the_cycles_give_no_growth": {"left_on_each_nm2": {"O*": 13, "C2*": 0.65}}}, "r²SCAN+rVV10": {"outcomes": {"50 to 75 °C": "no growth of W", "100 to 300 °C": "no growth of W, with solid C favoured", "325 to 475 °C": "no growth of W", "500 to 525 °C": "no growth of W, with solid C favoured", "550 °C": "no growth of W, with solid WC favoured", "575 to 650 °C": "no growth of W"}, "°C": [100, 150, 200, 250, 300, 350, 400], "W in a cycle": [0, 0, 0, 0, 0, 0, 0], "W from the precursor alone": [0, 0, 0.024, 0.0093, 0, 0, 0], "at_400_°C_where_the_cycles_give_no_growth": {"left_on_each_nm2": {"O*": 14, "C2*": 0.13}}}, "optB88-vdW": {"outcomes": {"50 to 300 °C": "no growth of W, with solid C favoured", "325 to 350 °C": "no growth of W", "375 to 450 °C": "no growth of W, with solid C favoured", "475 °C": "no growth of W, with solid WC favoured", "500 to 600 °C": "no growth of W", "625 to 650 °C": "etching"}, "°C": [100, 150, 200, 250, 300, 350, 400], "W in a cycle": [0, 0, 0, 0, 0, 0, 0], "W from the precursor alone": [0, 0.0091, 0.025, 0, 0, 0, 0], "at_400_°C_where_the_cycles_give_no_growth": {"left_on_each_nm2": {"O*": 11, "C2*": 1.4}}}, "RPBE": {"outcomes": {"50 to 300 °C": "no growth of W", "325 to 500 °C": "no growth of W, with solid WC favoured", "525 to 550 °C": "etching, with solid WC favoured", "575 to 650 °C": "etching"}, "°C": [100, 150, 200, 250, 300, 350, 400], "W in a cycle": [0, 0.0056, 0, 0, 0, -0.031, -0.038], "W from the precursor alone": [0, 0.025, 0.019, 0, 0, -0.017, -0.23], "still_changing_in_the_last_cycle": "350 to 425 and 475 to 550 °C", "where_the_layer_swings_from_cycle_to_cycle_so_that_the_last_ones'_mean_is_given": "275 to 300 °C", "at_400_°C_where_the_cycles_give_no_growth": {"left_on_each_nm2": {"C2*": 4.9, "O*": 0.33, "C*": 0.067}}}, "rev-vdW-DF2, if every adsorbate crowds every other": {"50 to 75 °C": "no growth of W", "100 °C": "no growth of W, with solid WC favoured", "125 to 300 °C": "no growth of W, with solid C favoured", "325 to 375 °C": "no growth of W", "400 °C": "no growth of W, with solid C favoured", "425 to 475 °C": "no growth of W, with solid WC favoured", "500 to 625 °C": "no growth of W", "650 °C": "etching"}, "rev-vdW-DF2, if a metal atom can join or leave the film with one halogen, as at a kink": {"50 to 100 °C": "no growth of W, with solid C favoured", "125 to 400 °C": "no growth of W", "425 °C": "no growth of W, with solid WC favoured", "450 °C": "no growth of W, with solid C favoured", "475 °C": "no growth of W, with solid WC favoured", "500 to 575 °C": "no growth of W", "600 to 650 °C": "etching"}}, "one_simulated_cycle": {"about": "Cycle 100 of rev-vdW-DF2's simulation at 400 °C, on each nm². Only the largest amounts are given.", "doses": [{"dose": "WOF4", "gases_given_off_less_taken_up": {"WOF4(g)": -0.016, "WO2F2(g)": 0.015, "CO(g)": 0.0072}, "left_after_its_purge": {"O*": 13, "C2*": 0.65}}, {"dose": "CH3OH", "gases_given_off_less_taken_up": {"H2(g)": 1.3, "CH3OH(g)": -0.72, "CO(g)": 0.58, "HCHO(g)": 0.12, "HF(g)": 0.031}, "left_after_its_purge": {"O*": 13, "C2*": 0.65}}], "atoms_still_piling_up_in_each_cycle": {"C": 0.0076}}, "simulated_window_up_to_400_°C": {"rev-vdW-DF2": "none", "r²SCAN+rVV10": "none", "optB88-vdW": "none", "RPBE": "none", "agreement": "No functional has one.", "rev-vdW-DF2, if every adsorbate crowds every other": "none", "rev-vdW-DF2, if a metal atom can join or leave the film with one halogen, as at a kink": "none"}}